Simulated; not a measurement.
{"formula": "C2H6KN4O4P", "space_group": "Fdd2", "property": "Seebeck coefficient against doping and temperature", "of": {"carriers": "electrons"}, "method": {"name": "Boltzmann equation at a constant relaxation time, on HSE06's bands with spin–orbit coupling, as our own script fitted them to its levels and r²SCAN's", "program": "The DFT code and BoltzTraP2 26.3.1", "known_error": "In our only tests with gaps over 1 eV in r²SCAN, on three oxides and TiCoSb, whose gaps reach 2.2 eV, it fell short of all 14 measured coefficients, typically by a third."}, "notes": ["BoltzTraP2 interpolated the bands from 101 k-points that symmetry leaves distinct, and misses further points near the edges by about 1 meV.", "Each mass is that of one parabolic band with as many electrons and the same conductivity or Seebeck coefficient.", "The values without an axis are for grains of all orientations side by side.", "While one sign of carrier conducts, the coefficient depends on how the relaxation time changes with energy, and not on its length. The second set of values has scattering in proportion to the density of states, which in doped crystals missed measurements by more, nearly always falling short, and sometimes had the wrong sign.", "Doping only moves the Fermi level in the static crystal's bands, which is crude at 10²¹ per cm³. Phonon drag and polarons are left out, and whether the crystal can be so doped or so heated isn't calculated.", "The remaining notes are on the crystal's structure and ground state.", "The gap in r²SCAN+rVV10 is typically 20 to 30% too narrow, by our tests."], "caution": "Some of these results are doubtful; see the notes after them.", "structure": {"cell": {"a": 10.336, "b": 12.542, "c": 10.842}, "sites": [["K", "8a", 0, 0, -0.0043], ["C", "16b", 0.0821, 0.1377, 0.7138], ["P", "8a", 0, 0, 0.3133], ["O", "16b", 0.0178, 0.3607, 0.28], ["O", "16b", 0.032, 0.1003, 0.245], ["N", "16b", 0.0981, 0.2987, 0.9497], ["N", "16b", 0.1219, 0.2288, 0.6562], ["H", "16b", 0.0281, 0.2941, 0.8848], ["H", "16b", 0.0669, 0.2939, 0.679], ["H", "16b", 0.1132, 0.4796, 0.2327]], "relaxed_in": "r²SCAN+rVV10", "starting_structure": "a calculated one from the Materials Project"}, "values": {"net_doping_per_cm3": [1e+18, 1e+19, 1e+20, 1e+21], "seebeck_coefficient_microvolt_per_K": {"300 K": [-787, -588, -390, -189], "600 K": [-830, -632, -434, -234], "900 K": [-850, -652, -454, -253]}, "seebeck_coefficient_with_scattering_by_density_of_states_microvolt_per_K": {"300 K": [-821, -623, -425, -232], "600 K": [-879, -680, -482, -282], "900 K": [-902, -704, -505, -304]}, "seebeck_coefficient_by_axis_microvolt_per_K": {"a": {"300 K": [-782, -584, -384, -180], "600 K": [-815, -617, -418, -217], "900 K": [-833, -635, -436, -235]}, "b": {"300 K": [-782, -584, -386, -189], "600 K": [-838, -640, -442, -243], "900 K": [-857, -658, -460, -259]}, "c": {"300 K": [-837, -638, -440, -238], "600 K": [-872, -673, -475, -273], "900 K": [-891, -693, -494, -293]}}, "conductivity_over_relaxation_time_1e18_per_ohm_m_s": {"300 K": [0.0028, 0.028, 0.28, 2.6], "600 K": [0.0023, 0.023, 0.23, 2.2], "900 K": [0.0021, 0.021, 0.21, 2.1]}, "conductivity_over_relaxation_time_by_axis_1e18_per_ohm_m_s": {"a": {"300 K": [0.0047, 0.047, 0.47, 4.4], "600 K": [0.0036, 0.036, 0.35, 3.4], "900 K": [0.003, 0.03, 0.3, 2.9]}, "b": {"300 K": [0.0029, 0.029, 0.29, 2.7], "600 K": [0.0025, 0.025, 0.25, 2.4], "900 K": [0.0024, 0.024, 0.24, 2.4]}, "c": {"300 K": [0.00069, 0.0069, 0.069, 0.71], "600 K": [0.00083, 0.0083, 0.083, 0.85], "900 K": [0.00092, 0.0092, 0.092, 0.94]}}, "fermi_level_above_the_conduction_band_bottom_eV": {"300 K": [-0.19, -0.13, -0.08, -0.01], "600 K": [-0.42, -0.3, -0.18, -0.05], "900 K": [-0.65, -0.47, -0.29, -0.1]}, "conductivity_mass_in_electron_masses": {"300 K": [10, 10, 10, 11], "600 K": [12, 12, 12, 13], "900 K": [13, 13, 13, 14]}, "seebeck_mass_in_electron_masses": {"300 K": [9.7, 9.7, 9.6, 8.7], "600 K": [6.8, 6.8, 6.8, 6.4], "900 K": [5.3, 5.3, 5.3, 5.0]}, "highest_power_factor_over_relaxation_time_1e10_W_per_m_K2_s": {"300 K": 9.2, "600 K": 12, "900 K": 13}, "doping_at_that_power_factor_per_cm3": {"300 K": 1e+21, "600 K": 1e+21, "900 K": 1e+21}, "seebeck_coefficient_at_that_power_factor_microvolt_per_K": {"300 K": -192, "600 K": -234, "900 K": -253}, "gap_of_these_bands_eV": 6.97}, "ground_state": {"method": "r²SCAN+rVV10", "program": "dft", "energy_above_hull_meV_per_atom": 30, "magnetic_order": "none"}, "notes_on_the_results": {"notes": ["The electrons are so heavy that they may hop rather than move in bands, which the calculation assumes.", "The bands are r²SCAN's, corrected by a fit to HSE06's own levels at 37 k-points. Near the edges the fit misses a point that is left out of it by about 4 meV, on average.", "The bands have a gap of 6.97 eV, against a gap of 5.90 eV in r²SCAN with spin–orbit coupling.", "Within 0.3 eV of their bottom, the conduction bands have minima at the zone-boundary point k = (0.5, 0.5, 0.5) (2 valleys) and at the zone-boundary point k = (0, 0, 1) (one valley, 0.03 eV higher). Here k is in the reciprocal axes of the conventional cell. Valleys with a barrier of under 15 meV between them count as one.", "The highest power factor is sought among the dopings of 10¹⁷ to 10²¹ per cm³ that give the coefficient the carriers' own sign, and leave the Fermi level within 0.5 eV of the gap. At 600 and 900 K it is still rising at one of those limits."]}, "run_times": {"this_property": ["r²SCAN single point (36 atoms, 3×3×3 k-mesh): 21 s on 4 vCPUs (AMD EPYC).", "r²SCAN single point (36 atoms, 5×5×5 k-mesh): 23 s on 16 vCPUs (Intel Xeon).", "r²SCAN single point with band energies, 2 runs (36 atoms, 3×3×3 k-mesh): 16 s (bands at 53 k-points) and 19 s (bands at 60 k-points) on 16 vCPUs (AMD EPYC).", "r²SCAN+SOC single point with band energies, 5 runs (36 atoms, 3×3×3 k-mesh): from 11 s (bands at 6 k-points) to 2.4 min (bands at 84 k-points) on 16 vCPUs, summing to 4.5 min.", "Gaussian-process model of a hybrid's correction to the bands, 3 runs: 1 to 3 s each on 4 vCPUs (AMD EPYC), summing to 6 s.", "HSE06+SOC single point with band energies, 3 runs (36 atoms, 16 k-points, light settings): from 2.8 min (bands at 9 k-points) to 5.8 min (bands at 12 k-points) on 32 vCPUs (Intel Xeon), summing to 12 min.", "BoltzTraP2, band interpolation and Boltzmann transport (36 atoms, 30 bands, 101 irreducible k-points): 8 s on 4 vCPUs (AMD EPYC).", "BoltzTraP2, band interpolation and search for valleys (36 atoms, 30 bands, 101 irreducible k-points): 3 s on 4 vCPUs (AMD EPYC).", "Together these used 7.9 vCPU-hours."]}}